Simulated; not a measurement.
{"formula": "Y2Ru5Zn5", "space_group": "Pmmm", "property": "plasma frequency and Fermi velocity", "method": {"name": "r²SCAN", "program": "The DFT code and BoltzTraP2 26.3.1", "known_error": "In our tests on 28 metals, its plasma frequencies missed the measured ones by 13% in the median and were mostly too high, most of all in the magnets Fe and FeSn, at 1.7 and 2.6 times the measured."}, "notes": ["BoltzTraP2 interpolated the bands from 3360 irreducible k-points. The sums over the Fermi surface are at 300 K, without spin–orbit coupling. The plasma frequency is Drude's, unscreened. All electrons are taken to have one mean free path λ, which isn't calculated. Correlations that make electrons heavier are left out.", "These are the figures of the magnetic order that is given, and can change much with that order.", "The remaining notes are on the crystal's structure and ground state.", "r²SCAN can give a metal moments that are too large, or that the real one lacks, and can choose the wrong order."], "caution": "The crystal's structure or ground state is in some doubt; see the notes after the results.", "values": {"plasma_frequency_eV": 4.62, "rms_fermi_velocity_1e5_m_per_s": 4.65, "resistivity_times_mean_free_path_1e-16_ohm_m2": 11.4, "lowest_plasma_frequency_eV": 3.64, "highest_plasma_frequency_eV": 5.27, "resistivity_times_mean_free_path_along_best_axis_1e-16_ohm_m2": 8.52, "resistivity_times_mean_free_path_along_worst_axis_1e-16_ohm_m2": 17.8, "spin_polarisation_of_current_percent": 6}, "structure": {"cell": {"a": 4.164, "b": 5.158, "c": 9.208}, "sites": [["Y", "1a", 0, 0, 0], ["Y", "1g", 0, 0.5, 0.5], ["Ru", "1d", 0.5, 0, 0.5], ["Ru", "4v", 0.5, 0.2563, 0.2511], ["Zn", "1f", 0.5, 0.5, 0], ["Zn", "2q", 0, 0, 0.3318], ["Zn", "2r", 0, 0.5, 0.1687]], "relaxed_in": "r²SCAN", "starting_structure": "a calculated one from the Alexandria database"}, "ground_state": {"method": "r²SCAN", "program": "dft", "energy_above_hull_meV_per_atom": 73, "magnetic_order": "ferromagnetic", "kind_of_order_is_decided_in_this_method": false}, "notes_on_the_results": {"notes": ["The plasma frequency is 5.27 eV along b, 4.79 along a and 3.64 along c, with a root mean square of 4.62.", "The resistivity times λ is 8.52 × 10⁻¹⁶ Ω m² along b, 11.1 along a and 17.8 along c, with a harmonic mean of 11.4.", "The mean plasma frequency is 3.37 eV for the majority spin and 3.16 eV for the minority spin, which add in squares. In these sums the two spins have 0.33 and 0.29 states per eV and atom, with root-mean-square velocities of 4.65 and 4.65 × 10⁵ m/s. With one relaxation time, the current's spin polarisation is 6%, in favour of the majority spin.", "The remaining notes are on the crystal's structure and ground state.", "The magnetic order is undecided, since the lowest states are too close to rank with confidence.", "The ground state leaves out spin–orbit coupling, which is strong on Ru, and can change or remove the moments, and with them the order and any gap."]}, "run_times": {"this_property": ["r²SCAN single point with band energies, 15 runs (12 atoms, 480 k-points, spin-polarised): from 27 s (bands at 560 k-points) to 93 s (bands at 320 k-points) on 16 vCPUs, summing to 15 min.", "BoltzTraP2, band interpolation and Boltzmann transport, 4 runs (12 atoms, 21 bands): from 8 s (80 irreducible k-points) to 29 s (1,215 irreducible k-points) on 4 vCPUs (Intel Xeon), summing to 58 s.", "BoltzTraP2, band interpolation and Boltzmann transport (12 atoms, 21 bands, 3,360 irreducible k-points): 50 s on 32 vCPUs (Intel Xeon).", "Together these used 4.5 vCPU-hours."]}}